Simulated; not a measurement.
{"formula": "BaIn2Sb4", "space_group": "Pnma", "property": "refractive index and optical absorption", "method": {"name": "r²SCAN+rVV10 by independent particles, moved to HSE06's gap, without excitons, local fields, phonons or spin–orbit coupling", "program": "dft", "known_error": "In our tests on 54 crystals with direct gaps over 1.2 eV, it missed the refractive index measured below the gap by 3% on average, while Abbe numbers were about a quarter too high, and absorption near the edge was often only half the measured."}, "notes": ["If p, d or f levels of Sb form a band edge, spin–orbit coupling mixes them, which can brighten a weak or forbidden transition, though not one that parity forbids, and can shrink the spread between polarisations."], "caution": "Some of these results are doubtful; see the notes after them.", "values": {"refractive_index_at_long_wavelengths": 4.48, "electronic_permittivity": 20.0, "refractive_index_at_589_nm": 4.66, "refractive_index_at_589_nm_by_polarisation": {"along a": 5.19, "along b": 4.25, "along c": 4.86}, "birefringence_at_long_wavelengths": 0.952, "birefringence_at_589_nm": 0.944, "abbe_number": null, "onset_of_direct_absorption_at_1_per_μm_eV": 0.88, "onset_above_band_gap_eV": 0.32, "onset_of_direct_absorption_at_10_per_μm_eV": 1.32, "direct_absorption_at_589_nm_per_μm": 62, "efficiency_of_an_ideal_solar_cell_0.5_μm_thick_by_direct_absorption_percent": 14.7}, "structure": {"cell": {"a": 10.237, "b": 4.537, "c": 19.633}, "sites": [["Ba", "4c", 0.2503, 0.25, 0.0452], ["In", "4c", 0.351, 0.25, 0.3638], ["In", "4c", 0.3762, 0.25, 0.7297], ["Sb", "4c", 0.0224, 0.25, 0.6425], ["Sb", "4c", 0.1037, 0.25, 0.4288], ["Sb", "4c", 0.2951, 0.25, 0.2245], ["Sb", "4c", 0.4988, 0.25, 0.5977]], "relaxed_in": "r²SCAN+rVV10", "starting_structure": "a calculated one from the Materials Project"}, "ground_state": {"method": "r²SCAN+rVV10", "program": "dft", "energy_above_hull_meV_per_atom": 1, "magnetic_order": "none"}, "notes_on_the_results": {"notes": ["Every transition is moved up by 0.17 eV, which makes the least direct gap 0.66 eV, as in HSE06. The band gap in HSE06 is 0.56 eV, and without phonons nothing is absorbed between the two.", "The transition across r²SCAN+rVV10's least direct gap, at Γ, is weak: its Kane energy 2|p|²/m is 0.05 eV, as a mean over polarisations (0.00 along a, 0.00 along b and 0.16 along c). The first transition at that point whose mean Kane energy is 1 eV or more lies 0.70 eV higher.", "Some polarisation reaches 1 per μm at 0.72 eV, and at 0.97 eV all of them do, a spread of 0.26 eV. By axis, it is first reached at 0.72 eV along a, 0.97 eV along b and 0.90 eV along c. In between, the strongest absorption falls back to 1.8 per μm, at 0.90 eV.", "Up to 8 eV, the mean ε₂, smoothed by 0.1 eV, has a peak of 27 at 2.1 eV.", "Light of 589 nm lies above the direct gap, so the index there is the real part of a complex one, which we haven't tested and which can change fast with the wavelength. The mean index doesn't rise from 656 nm to 486, where it is 5.20 and 3.66, so it has no Abbe number.", "Sunlight (AM1.5G) offers 64.1 mA/cm² above the band gap of 0.56 eV, of which a film 500 nm thick on a mirror, with no reflection at its front, absorbs 54.0 by direct transitions. With only the radiative loss of a perfect absorber with that gap, a film's efficiency would be 14.7%.", "Spin–orbit coupling, which is left out, narrows the least direct gap by 0.11 eV, and may move the onsets by as much.", "The onsets share the error of HSE06's gap. In our tests on 27 semiconductors to which it gave under 1 eV, HSE06 missed the measured gap by 0.2 eV on average.", "The remaining notes are on the crystal's structure and ground state.", "In r²SCAN+rVV10, a gap as narrow as this crystal's is often half the real one, or less."]}, "run_times": {"this_property": ["HSE06 single point with band energies (28 atoms, 10 k-points, bands at 5 k-points): 61 s on 32 vCPUs (Intel Xeon).", "r²SCAN+rVV10 single point with independent-particle optics (28 atoms, 42 k-points, 177 empty bands, k·p interpolation between the k-points): 28 min on 16 vCPUs (AMD EPYC).", "r²SCAN+rVV10 single point with independent-particle optics (28 atoms, 42 k-points, 1 k-point for the optics, 57 empty bands): 3.3 min on 4 vCPUs (Intel Xeon 6975P-C).", "Together these used 8.1 vCPU-hours."]}}